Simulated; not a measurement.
{"formula": "SrIrIn2", "space_group": "Cmcm", "property": "surface energy and work function", "of": {"face": "(1 0 0)", "termination": "SrIrIn2, with SrIrIn2 at 2.20 Å beneath it as cut"}, "method": {"name": "r²SCAN on a slab", "program": "dft", "known_error": "In our r²SCAN tests, work functions were 0.2 eV too low on average and up to 0.7 (37 faces of 16 crystals), and five elements' mean surface energies within 21% of measurement; compounds' are untested."}, "notes": ["The surface stress is rough: in our test on one face of a metal, it went from 0.8 to 1.9 N/m with the mesh and the thickness.", "The cut breaks 18.1 Sr–In (3.45 to 3.61 Å), 9.1 Ir–In (2.78 Å), 4.5 In–In (3.13 Å) and 4.5 Sr–Ir (3.30 Å) bonds per nm², for the two new faces together.", "The slab is bare and stoichiometric. A learned potential (PET-OMat) chose its cut and starting positions, from which r²SCAN relaxed it. A reconstruction may have been missed, and no other thickness was tried.", "The values leave out spin–orbit coupling."], "structure": {"cell": {"a": 4.398, "b": 11.091, "c": 7.96}, "sites": [["Sr", "4c", 0, 0.0593, 0.25], ["Ir", "4c", 0, 0.7814, 0.25], ["In", "8f", 0, 0.3429, 0.054]], "relaxed_in": "r²SCAN", "starting_structure": "a calculated one from the Materials Project", "slab": {"atoms": 40, "thickness_A": 11.0, "surface_cell": {"a": 7.96, "b": 11.09, "gamma": 90.0}}}, "values": {"surface_energy_J_per_m2": 1.06, "work_function_eV": 3.49, "tensile_surface_stress_averaged_over_directions_N_per_m": 0.8, "outer_atoms_move_out_from_slab_middle_A": {"Sr": -0.04, "Ir": -0.27, "In": -0.03}}, "ground_state": {"method": "r²SCAN", "program": "dft", "energy_above_hull_meV_per_atom": 0, "magnetic_order": "none"}, "run_times": {"this_property": ["The learned potential PET-OMat, first guess at the structure, which DFT may not use (8 atoms): 9 s on 4 vCPUs (AMD EPYC).", "The learned potential PET-OMat, screening and relaxations of candidate slabs, 3 runs (at most 112 atoms): from 30 s (1 face) to 2.7 min (14 faces) on 16 vCPUs, summing to 3.8 min.", "r²SCAN relaxation in a fixed cell, 3 runs (cell with vacuum): from 30 s (16 atoms, 81 k-points, 5 steps) to 64 s (40 atoms, 20 k-points, 6 steps) on 16 vCPUs (AMD EPYC), summing to 2.2 min.", "r²SCAN single point, 6 runs: from 14 s (8 atoms, 1,050 k-points) to 54 s (40 atoms, 35 k-points, cell with vacuum) on 16 vCPUs (AMD EPYC), summing to 2.9 min.", "Together these used 2.4 vCPU-hours.", "These runs were for 3 cuts of its faces together."]}}